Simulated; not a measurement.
{"formula": "Cs6TcP4", "space_group": "P6_3mc", "property": "relaxed structure and formation energy", "method": {"name": "r²SCAN+rVV10", "program": "dft"}, "notes": ["A learned potential took the relaxation's first steps, and DFT finished it. No distortion of lower symmetry was looked for, except any that an order of spins or orbitals brings, so the crystal may be unstable against one.", "The hull is built from a list of measured and predicted phases of these elements, in the same method. Most of those were relaxed by a learned potential and then loosely by DFT, which in a few left the potential's cell as it was.", "In our tests the cohesive energies of 22 transition metals missed by 0.4 eV per atom on average, and a compound carries its elements' errors in proportion.", "The density takes Tc's mass number as 98.", "The states at the Fermi level are averaged over about 0.1 eV.", "A label such as Cs1 counts that element's sites, in the structure's order.", "The formation energy is relative to bcc Cs, hcp Tc and black P (measured enthalpies usually start from red P or else from white P, which lies higher).", "Our list of phases has no other structure of this formula, so none was compared.", "Technetium has no stable isotope, so this crystal is radioactive."], "caution": "Some of these results are doubtful; see the notes after them.", "structure": {"cell": {"a": 10.706, "c": 8.548}, "sites": [["Cs", "6c", 0.144, 0.856, 0], ["Cs", "6c", 0.4635, 0.5365, 0.3099], ["Tc", "2b", "1/3", "2/3", 0.7086], ["P", "2b", "1/3", "2/3", 0.9729], ["P", "6c", 0.218, 0.782, 0.6247]], "relaxed_in": "r²SCAN+rVV10", "before_relaxation": {"source": "a guess, made by putting other elements into another crystal's structure, and relaxing or resizing it with learned potentials", "space_group": "P6_3mc", "cell": {"a": 10.761, "c": 8.759}, "sites": [["Cs", "6c", 0.1449, 0.8551, 0], ["Cs", "6c", 0.4623, 0.5377, 0.3199], ["Tc", "2b", "1/3", "2/3", 0.7191], ["P", "2b", "1/3", "2/3", 0.9776], ["P", "6c", 0.2184, 0.7816, 0.6351]]}}, "values": {"formation_energy_eV_per_atom": -0.512, "energy_above_hull_meV_per_atom": 0, "cohesive_energy_eV_per_atom": 2.83, "band_gap_eV": 0.0, "states_at_fermi_level_per_eV_per_atom": 0.41, "unenhanced_sommerfeld_coefficient_mJ_per_K2_per_mol_of_atoms": 0.97, "density_g_per_cm3": 3.99, "volume_Å3_per_atom": 38.57, "magnetic_order": "antiferromagnetic", "kind_of_order_is_decided_in_this_method": false, "net_moment_μB_per_formula_unit": 0.0, "dimensions_of_bonding": 3, "is_polar": true, "nearest_neighbours_Å": {"Tc–P": 2.26, "Cs–P": 3.49}, "neighbours": {"Cs1": "4 P (1 at 3.49, 1 at 3.52 and 2 at 3.72 Å) [CsP₄, with angles of 63, 101, 109 and 141°]", "Cs2": "6 P at 3.53 to 4.02 Å, 1 Tc at 3.87 Å and 6 Cs (2 at 3.99, 2 at 4.09 and 2 at 4.18 Å) [1 more Tc at 4.18 Å]", "Tc": "4 P at 2.26 Å [TcP₄ tetrahedron]", "P1": "1 Tc at 2.26 Å and 9 Cs (3 at 3.52, 3 at 3.76 and 3 at 4.02 Å)", "P2": "1 Tc at 2.26 Å and 7 Cs at 3.49 to 3.72 Å"}, "lowest_mixture_of_other_formulas": [{"formula": "Cs2TcP2", "space_group": "Ibam", "share_of_atoms": 0.455, "formation_energy_eV_per_atom": -0.573, "structure_is_by_analogy": true}, {"formula": "Cs3P2", "space_group": "C2/c", "share_of_atoms": 0.303, "formation_energy_eV_per_atom": -0.523, "structure_is_by_analogy": true}, {"formula": "Cs3P", "space_group": "P6_3cm", "share_of_atoms": 0.242, "formation_energy_eV_per_atom": -0.35, "structure_is_by_analogy": true}], "energy_above_that_mixture_meV_per_atom": -8}, "notes_on_the_results": {"notes": ["The relaxed crystal is itself among the listed phases, one built by analogy with a form of K₆TcP₄.", "The magnetic order is undecided, since the lowest states are too close to rank with confidence. DFT often gives a metal weak moments that the real one lacks, so this one's may not be real.", "Its Fermi level lies about 0.3 eV above a gap of about 0.4 eV, with 4 electrons between them for every 44 atoms."], "on_the_method": {"known_error": "On compounds with a large volume per atom in our tests, it missed measured formation enthalpies by 0.06 eV per atom and volumes by 1.7% on average. Its competing phases and elements may have used any of our builds. Put on one zero, their energies agreed within 0.13 meV per atom in nine of ten, but about one magnetic run in fifty ended in another state."}}, "run_times": {"relaxation_and_ground_state": ["The learned potential PET-MAD, first guess at the structure, which DFT may not use (22 atoms): 16 s on 4 vCPUs (AMD EPYC).", "r²SCAN+rVV10 single point, 8 runs: from 9 s (22 atoms, 80 k-points, light settings) to 2.9 min (44 atoms, 48 k-points, spin-polarised, light settings) on 16 vCPUs (Intel Xeon), summing to 8.4 min.", "r²SCAN+rVV10 relaxation, 5 runs: from 59 s (22 atoms, 6×6×6 k-mesh, 4 steps) to 7.2 min (44 atoms, 108 k-points, spin-polarised, 4 steps) on 16 vCPUs (Intel Xeon), summing to 14 min.", "r²SCAN+rVV10 single point with band energies (44 atoms, 108 k-points, bands at 62 k-points, spin-polarised): 13 min on 16 vCPUs (Intel Xeon).", "Together these used 9.5 vCPU-hours."]}}